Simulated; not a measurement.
{"material": "amorphous SiO₂/largely crystalline HfO₂ with an oxide layer of 75% In and 25% Lu", "family": "dipole layers between amorphous silica and largely crystalline hafnia", "design": {"dopant": "In", "codopant": "Lu", "share": 25}, "added_cations_1e14_per_cm2": {"In": 5.44, "Lu": 1.81}, "method": "Learned potentials made this structure. NEP89 quenched the two films, and PET-MAD relaxed them, and then, with every mass set to 25 u, melted the middle of the stack at 5000 K, held it at 3200 K for 4.5 ps, cooled it to 1400 K in 9 ps and then to 100 K, and relaxed it. r²SCAN at 500 eV (PAW, Γ point, dipole correction) then relaxed it for up to 12 steps, towards 0.12 eV/Å. Atoms tagged 0 stayed where the potentials put them, and those tagged 2 moved as one body. The undoped stacks' and crystalline oxides' values were calculated beforehand in the DFT code, with the same PAW files. A threshold shift is the vacuum step of a blank, which is the same stack with a layer of HfO₂, less this stack's.", "check_against_measurements": "This method missed its check: for six elements, differences between mean shifts were 0.32 V off, where 0.25 was allowed and predicting no change gives 0.44. That supports a large change's direction, and not its size. The other quantities are unchecked. No measured shift was compared for In. No measured shift was compared for Lu.", "limits": "There is no silicon channel, gate metal or fixed charge, and the layer was put at the interface by hand. The potentials have no explicit long-range electrostatics. PET-MAD's energies favour large dipoles more than r²SCAN's do, so it probably exaggerates differences between layers. The slab's free faces can set its gap. The melt's height is fixed by an assumed volume for each oxide, which the added thickness mostly repeats.", "note": "This is one small glass. Its step scatters from glass to glass by 0.6 to 1.2 V, depending on the layer, so only the mean of many is a prediction. A state's shares are as the DFT code divides it among the atoms, and another division would give other shares.", "zero_of_the_shifts": "The blank only adds HfO₂ to HfO₂, which should shift nothing, yet its vacuum step lies 0.26 ± 0.05 V from that of the stack with no layer, for an unknown cause. So the zero of these shifts is unsure by about that much, and those from the blank were mostly more negative than the measured ones. This layer's mean shift is negative from the blank and positive from the stack with no layer, so the calculation doesn't show which way it moves a threshold.", "threshold_shift_of_all_cells_V": {"mean": -0.205, "standard_error": 0.072, "cells": 127, "mean_from_the_stack_with_no_layer": 0.057}, "r2SCAN": {"vacuum_step_hafnia_less_silica_eV": -0.123, "slab_gap_eV": 2.573, "highest_filled_state_shares": {"Si": 0.0, "O": 0.95, "Hf": 0.05, "In": 0.0, "Lu": 0.0}, "lowest_empty_state_shares": {"Si": 0.04, "O": 0.54, "Hf": 0.03, "In": 0.38, "Lu": 0.01}, "threshold_shift_V": -1.969, "largest_force_left_eV_per_angstrom": 0.109, "dopants": {"In": {"effective_coordination_number": 4.33, "oxygen_bond_angstrom": 2.129, "share_of_its_oxygens_on_Si": 0.36, "share_of_its_oxygens_on_Hf": 0.68}, "Lu": {"effective_coordination_number": 6.0, "oxygen_bond_angstrom": 2.245, "share_of_its_oxygens_on_Si": 0.71, "share_of_its_oxygens_on_Hf": 0.29}}, "Si_O_Si_bridges": 42, "oxygens_on_one_Si": 12, "O_O_bonds": 0}, "structure_from_the_learned_potentials": {"cell_angstrom": [10.5, 10.5, 29.0], "elements": "Si O Si Si Si O O O O Si O O Si O O O O O Si O O Si O O Si Si O Si O Si O O O O Si O O Si O Si O O O Si Si O Si Si Si O Si O O O Si O O O O O O O O Si O O O O O Si O O O Hf Hf Hf Hf Hf Hf O Hf O Hf O O O O O Hf Hf O O O O Hf O O O Hf O O O O O Hf O O O O Hf Hf Hf Hf O O O O O O O O Hf O Hf O O O Hf O O O O Hf O O O O Hf O Hf O O Hf O In In In O O Lu O In O O O In O In O O O O Lu O", "tags": "11110110001110111110001100100110001001000111100100111100011001000011011112122121111121212221122221111212121121221211221111211221112211222222122211111111111111111111", "positions_angstrom": [[8.938, 8.626, 11.907], [9.285, 10.137, 12.384], [4.72, 8.014, 15.666], [2.518, 7.686, 9.358], [8.864, 7.868, 6.3], [10.323, 2.32, 11.972], [1.825, 7.229, 10.73], [5.533, 2.681, 6.637], [7.373, 4.471, 5.997], [2.384, 2.802, 8.852], [1.616, 7.201, 17.54], [9.148, 3.859, 10.241], [5.336, 4.751, 11.717], [10.433, 10.126, 8.528], [5.256, 10.337, 10.426], [8.914, 1.275, 9.778], [8.494, 8.422, 10.355], [3.447, 1.797, 9.597], [7.637, 7.55, 9.29], [9.747, 3.645, 5.348], [7.304, 3.575, 8.441], [9.928, 2.061, 5.728], [8.978, 1.276, 14.539], [1.902, 9.138, 12.728], [4.35, 5.27, 8.757], [6.373, 3.944, 7.147], [3.412, 9.0, 9.626], [0.784, 9.171, 7.516], [3.167, 4.187, 8.638], [2.631, 5.128, 13.086], [1.99, 3.994, 12.124], [6.188, 0.344, 5.618], [8.029, 0.079, 7.464], [1.421, 7.861, 8.201], [1.441, 2.569, 11.567], [2.064, 2.247, 7.389], [4.922, 0.519, 7.971], [6.206, 2.012, 11.823], [10.311, 8.581, 6.379], [8.949, 4.845, 6.13], [3.718, 6.763, 8.836], [10.219, 7.693, 12.203], [7.676, 8.31, 12.911], [8.47, 4.584, 8.981], [4.876, 1.087, 9.483], [1.906, 10.106, 6.832], [2.13, 1.106, 6.256], [9.04, 2.403, 10.931], [5.07, 1.144, 6.471], [5.334, 5.141, 7.488], [4.888, 8.791, 10.3], [4.69, 8.358, 11.859], [5.971, 2.05, 10.197], [7.844, 5.968, 9.521], [7.746, 10.481, 5.858], [3.649, 1.097, 5.672], [9.071, 6.394, 5.624], [5.11, 4.897, 10.128], [5.248, 6.528, 15.144], [9.815, 1.931, 7.357], [0.899, 1.515, 5.257], [5.269, 3.24, 12.309], [9.45, 4.824, 7.687], [9.256, 0.728, 8.296], [8.181, 7.773, 7.784], [7.981, 8.925, 5.418], [4.099, 5.547, 12.487], [7.797, 2.316, 11.973], [8.751, 1.072, 5.141], [1.337, 7.71, 12.213], [6.066, 7.961, 9.541], [1.215, 2.814, 9.947], [4.985, 8.13, 17.233], [6.986, 9.161, 23.43], [1.206, 2.835, 18.257], [8.736, 6.577, 22.331], [5.233, 1.325, 22.329], [2.85, 2.558, 15.475], [5.234, 6.574, 22.332], [1.052, 2.329, 14.43], [6.988, 5.48, 19.669], [5.156, 1.218, 20.151], [2.178, 9.85, 16.253], [2.185, 1.353, 17.051], [1.732, 10.456, 23.8], [2.694, 4.648, 14.614], [10.489, 5.168, 21.852], [9.455, 6.795, 17.458], [10.485, 9.164, 23.431], [1.734, 6.575, 22.336], [10.481, 10.418, 21.847], [2.116, 6.485, 20.035], [3.913, 5.602, 17.953], [3.482, 10.413, 21.845], [10.485, 3.911, 23.433], [6.986, 2.438, 22.041], [1.732, 2.762, 23.856], [7.888, 9.831, 15.864], [8.928, 4.612, 17.309], [6.882, 1.495, 17.799], [5.194, 6.383, 20.167], [8.736, 8.012, 23.858], [1.553, 0.89, 19.94], [5.234, 10.454, 23.802], [10.255, 10.474, 19.711], [10.486, 7.694, 22.041], [8.021, 3.392, 15.922], [0.418, 9.57, 15.442], [8.732, 10.454, 23.806], [3.538, 7.603, 18.591], [8.736, 1.326, 22.33], [3.485, 9.161, 23.429], [3.564, 0.077, 19.746], [1.734, 8.015, 23.859], [8.679, 1.195, 20.205], [10.471, 8.602, 19.446], [6.986, 10.411, 21.845], [3.484, 7.687, 22.044], [5.573, 3.83, 19.682], [4.697, 3.137, 15.798], [10.148, 5.036, 15.558], [6.933, 2.19, 19.585], [10.484, 2.446, 22.038], [8.428, 1.299, 16.625], [8.735, 6.41, 20.148], [6.985, 7.688, 22.042], [8.731, 5.204, 23.802], [0.176, 6.632, 19.214], [3.121, 8.242, 15.434], [9.87, 2.552, 17.371], [5.234, 2.762, 23.855], [3.481, 5.161, 21.849], [3.774, 4.753, 19.813], [8.095, 3.813, 19.158], [6.982, 5.162, 21.847], [3.484, 2.438, 22.042], [5.232, 5.203, 23.805], [3.483, 3.91, 23.432], [8.736, 2.762, 23.858], [1.732, 1.327, 22.327], [2.155, 1.253, 12.115], [5.235, 8.013, 23.856], [6.985, 3.91, 23.43], [1.734, 5.205, 23.812], [9.736, 3.246, 14.63], [9.399, 8.686, 16.729], [7.525, 10.278, 13.866], [2.474, 3.341, 19.655], [6.642, 5.521, 12.179], [0.547, 0.404, 13.512], [2.088, 3.834, 16.851], [1.543, 5.723, 16.143], [0.186, 4.701, 18.473], [4.333, 8.862, 19.888], [3.012, 0.486, 14.734], [5.366, 4.871, 16.534], [9.594, 0.008, 17.791], [3.901, 10.015, 13.112], [7.01, 5.535, 17.602], [2.696, 9.513, 18.159], [1.757, 6.486, 13.19], [5.372, 9.006, 14.493], [5.914, 7.164, 13.173], [5.879, 0.734, 12.82]]}, "structure_after_r2SCAN": {"cell_angstrom": [10.5, 10.5, 29.0], "elements": "Si O Si Si Si O O O O Si O O Si O O O O O Si O O Si O O Si Si O Si O Si O O O O Si O O Si O Si O O O Si Si O Si Si Si O Si O O O Si O O O O O O O O Si O O O O O Si O O O Hf Hf Hf Hf Hf Hf O Hf O Hf O O O O O Hf Hf O O O O Hf O O O Hf O O O O O Hf O O O O Hf Hf Hf Hf O O O O O O O O Hf O Hf O O O Hf O O O O Hf O O O O Hf O Hf O O Hf O In In In O O Lu O In O O O In O In O O O O Lu O", "tags": "11110110001110111110001100100110001001000111100100111100011001000011011112122121111121212221122221111212121121221211221111211221112211222222122211111111111111111111", "positions_angstrom": [[8.935, 8.646, 11.891], [9.271, 10.159, 12.346], [4.704, 8.07, 15.656], [2.523, 7.69, 9.358], [8.864, 7.868, 6.3], [10.301, 2.336, 11.946], [1.824, 7.242, 10.724], [5.533, 2.681, 6.637], [7.373, 4.471, 5.997], [2.384, 2.802, 8.852], [1.553, 7.262, 17.485], [9.152, 3.871, 10.229], [5.312, 4.751, 11.721], [10.433, 10.126, 8.528], [5.268, 10.334, 10.41], [8.895, 1.283, 9.767], [8.498, 8.44, 10.335], [3.438, 1.786, 9.589], [7.634, 7.557, 9.29], [9.747, 3.645, 5.348], [7.304, 3.575, 8.441], [9.928, 2.061, 5.728], [8.935, 1.293, 14.504], [1.887, 9.178, 12.682], [4.35, 5.27, 8.757], [6.373, 3.944, 7.147], [3.417, 9.004, 9.614], [0.784, 9.171, 7.516], [3.167, 4.187, 8.638], [2.598, 5.161, 13.076], [1.942, 4.06, 12.084], [6.188, 0.344, 5.618], [8.029, 0.079, 7.464], [1.421, 7.861, 8.201], [1.414, 2.614, 11.557], [2.064, 2.247, 7.389], [4.922, 0.519, 7.971], [6.185, 2.021, 11.811], [10.311, 8.581, 6.379], [8.949, 4.845, 6.13], [3.718, 6.763, 8.836], [10.213, 7.709, 12.18], [7.678, 8.314, 12.886], [8.466, 4.592, 8.98], [4.869, 1.085, 9.482], [1.906, 10.106, 6.832], [2.13, 1.106, 6.256], [9.021, 2.416, 10.919], [5.07, 1.144, 6.471], [5.334, 5.141, 7.488], [4.887, 8.794, 10.303], [4.686, 8.359, 11.856], [5.956, 2.058, 10.181], [7.838, 5.974, 9.516], [7.746, 10.481, 5.858], [3.649, 1.097, 5.672], [9.071, 6.394, 5.624], [5.11, 4.909, 10.129], [5.21, 6.574, 15.138], [9.815, 1.931, 7.357], [0.899, 1.515, 5.257], [5.225, 3.234, 12.288], [9.45, 4.824, 7.687], [9.256, 0.728, 8.296], [8.181, 7.773, 7.784], [7.981, 8.925, 5.418], [4.076, 5.556, 12.477], [7.77, 2.35, 11.944], [8.751, 1.072, 5.141], [1.329, 7.741, 12.2], [6.065, 7.962, 9.536], [1.206, 2.837, 9.93], [4.932, 8.168, 17.225], [6.901, 9.192, 23.387], [1.12, 2.849, 18.232], [8.651, 6.608, 22.288], [5.148, 1.356, 22.285], [2.785, 2.588, 15.446], [5.149, 6.606, 22.289], [0.985, 2.376, 14.401], [6.896, 5.514, 19.638], [5.084, 1.251, 20.103], [2.122, 9.896, 16.24], [2.102, 1.379, 17.012], [1.648, 10.487, 23.756], [2.646, 4.662, 14.595], [10.404, 5.2, 21.808], [9.389, 6.81, 17.43], [10.4, 9.195, 23.387], [1.649, 6.606, 22.292], [10.396, 10.449, 21.803], [2.035, 6.526, 19.991], [3.823, 5.627, 17.908], [3.397, 10.444, 21.801], [10.4, 3.943, 23.389], [6.9, 2.469, 21.997], [1.647, 2.793, 23.813], [7.867, 9.838, 15.847], [8.828, 4.64, 17.279], [6.831, 1.501, 17.766], [5.092, 6.425, 20.108], [8.651, 8.044, 23.814], [1.466, 0.924, 19.89], [5.149, 10.485, 23.758], [10.178, 10.496, 19.684], [10.4, 7.725, 21.997], [7.934, 3.419, 15.883], [0.386, 9.585, 15.377], [8.647, 10.486, 23.762], [3.482, 7.637, 18.582], [8.651, 1.357, 22.287], [3.4, 9.192, 23.386], [3.5, 0.108, 19.718], [1.649, 8.046, 23.816], [8.603, 1.228, 20.154], [10.391, 8.628, 19.38], [6.901, 10.442, 21.802], [3.399, 7.719, 22.0], [5.487, 3.86, 19.657], [4.633, 3.15, 15.78], [10.071, 5.079, 15.511], [6.858, 2.212, 19.546], [10.399, 2.477, 21.994], [8.373, 1.314, 16.592], [8.651, 6.439, 20.102], [6.9, 7.719, 21.998], [8.646, 5.235, 23.759], [0.082, 6.65, 19.193], [3.125, 8.352, 15.372], [9.8, 2.596, 17.304], [5.15, 2.793, 23.812], [3.396, 5.192, 21.806], [3.696, 4.769, 19.774], [8.008, 3.847, 19.118], [6.897, 5.193, 21.804], [3.398, 2.47, 21.998], [5.147, 5.234, 23.761], [3.398, 3.941, 23.389], [8.651, 2.794, 23.815], [1.647, 1.358, 22.284], [2.143, 1.314, 12.108], [5.15, 8.044, 23.812], [6.9, 3.941, 23.387], [1.649, 5.236, 23.768], [9.659, 3.282, 14.61], [9.404, 8.709, 16.716], [7.502, 10.282, 13.858], [2.382, 3.377, 19.621], [6.628, 5.492, 12.198], [0.522, 0.443, 13.494], [2.01, 3.849, 16.828], [1.449, 5.728, 16.153], [0.108, 4.73, 18.432], [4.278, 8.902, 19.873], [2.958, 0.533, 14.709], [5.281, 4.895, 16.514], [9.589, 0.055, 17.736], [3.885, 10.015, 13.145], [6.929, 5.574, 17.57], [2.651, 9.547, 18.131], [1.755, 6.534, 13.189], [5.394, 9.042, 14.478], [5.913, 7.16, 13.18], [5.87, 0.741, 12.794]]}, "run_times": ["melt and quench of 2 cells with the learned potential PET-MAD, 64 runs (164 atoms): 2,206 to 5,253 s each on 4 vCPUs (AMD EPYC, Intel Xeon).", "r²SCAN relaxation, 128 runs (164 atoms): 121 to 874 s each on 16 vCPUs (AMD EPYC, Intel Xeon).", "HSE06 single point, 4 runs (164 atoms): 380 to 559 s each on 16 vCPUs (AMD EPYC)."]}